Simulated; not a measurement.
{"material": "amorphous SiO₂/largely crystalline HfO₂ with an oxide layer of 75% Ti and 25% Yb", "family": "dipole layers between amorphous silica and largely crystalline hafnia", "design": {"dopant": "Ti", "codopant": "Yb", "share": 25}, "added_cations_1e14_per_cm2": {"Ti": 5.44, "Yb": 1.81}, "method": "Learned potentials made this structure. NEP89 quenched the two films, and PET-MAD relaxed them, and then, with every mass set to 25 u, melted the middle of the stack at 5000 K, held it at 3200 K for 4.5 ps, cooled it to 1400 K in 9 ps and then to 100 K, and relaxed it. r²SCAN in VASP at 420 eV (PAW, Γ point, dipole correction) then relaxed it for up to 12 steps, towards 0.12 eV/Å. Atoms tagged 0 stayed where the potentials put them, and those tagged 2 moved as one body. A threshold shift is the vacuum step of a blank, which is the same stack with a layer of HfO₂, less this stack's. The learned potential is poor for open 4f shells, so it melted Lu in place of Yb, and only the DFT relaxation tells the two apart. There Yb is trivalent, with its 4f electrons held in the core, so their levels are left out of the gap. Our DFT code has no PAW file of Eu, Gd or Yb with 4f in the core, so VASP calculated these cells. The undoped ones are our DFT code's.", "check_against_measurements": "This method missed its check: for six elements, differences between mean shifts were 0.32 V off, where 0.25 was allowed and predicting no change gives 0.44. That supports a large change's direction, and not its size. The other quantities are unchecked. Measured with Ti alone, in other stacks: about +0.25 V for 1 nm of its oxide (Maeng et al., Applied Physics Letters 96, 082905, 2010). No measured shift was compared for Yb.", "limits": "There is no silicon channel, gate metal or fixed charge, and the layer was put at the interface by hand. The potentials have no explicit long-range electrostatics. PET-MAD's energies favour large dipoles more than r²SCAN's do, so it probably exaggerates differences between layers. The slab's free faces can set its gap. The melt's height is fixed by an assumed volume for each oxide, which the added thickness mostly repeats.", "note": "This is one small glass. Its step scatters from glass to glass by 0.6 to 1.2 V, depending on the layer, so only the mean of many is a prediction. A state's shares are of its weight inside VASP's PAW spheres, and another division would give other shares.", "zero_of_the_shifts": "The blank only adds HfO₂ to HfO₂, which should shift nothing, yet its vacuum step lies 0.26 ± 0.05 V from that of the stack with no layer, for an unknown cause. So the zero of these shifts is unsure by about that much, and those from the blank were mostly more negative than the measured ones. This layer's mean shift is negative from the blank and positive from the stack with no layer, so the calculation doesn't show which way it moves a threshold.", "threshold_shift_of_all_cells_V": {"mean": -0.087, "standard_error": 0.07, "cells": 126, "mean_from_the_stack_with_no_layer": 0.182}, "r2SCAN": {"vacuum_step_hafnia_less_silica_eV": -0.203, "slab_gap_eV": 2.668, "highest_filled_state_shares": {"Si": 0.0, "O": 0.89, "Hf": 0.1, "Ti": 0.0, "Yb": 0.0}, "lowest_empty_state_shares": {"Si": 0.0, "O": 0.08, "Hf": 0.01, "Ti": 0.9, "Yb": 0.0}, "threshold_shift_V": -0.193, "largest_force_left_eV_per_angstrom": 0.11, "dopants": {"Ti": {"effective_coordination_number": 4.75, "oxygen_bond_angstrom": 1.915, "share_of_its_oxygens_on_Si": 0.35, "share_of_its_oxygens_on_Hf": 0.69}, "Yb": {"effective_coordination_number": 4.72, "oxygen_bond_angstrom": 2.167, "share_of_its_oxygens_on_Si": 0.56, "share_of_its_oxygens_on_Hf": 0.56}}, "Si_O_Si_bridges": 39, "oxygens_on_one_Si": 18, "O_O_bonds": 0}, "structure_from_the_learned_potentials": {"cell_angstrom": [10.5, 10.5, 30.0], "elements": "Si O O Si Si Si Si O O Si Si O Si O O O O O O Si O O Si O O O O Si O Si O Si O O O O O O Si O O O Si O Si O Si Si O Si O Si Si O O Si O O O O O O O Si O Si O O O O O O O O O O Hf O O O O O O Hf Hf O Hf Hf Hf Hf O Hf O O Hf Hf Hf O O O O O O Hf Hf O O O O O O O Hf O O Hf O O O O O Hf O Hf O O O O O O O Hf O Hf O Hf Hf O O O Hf O Hf Hf O O Ti Ti O O O Ti O O O O Yb O Ti O O Ti Yb O Ti O O", "tags": "11100111110010101000110110011010100010101011100001110010100110110111010111121121121111111211121121112122112111212211122121112212122112112111221111111111111111111111111", "positions_angstrom": [[2.787, 1.912, 17.057], [4.39, 4.792, 10.485], [3.361, 7.123, 11.047], [3.596, 3.694, 6.636], [5.059, 10.08, 8.455], [7.904, 5.779, 13.587], [2.477, 8.084, 11.997], [10.111, 10.275, 12.395], [0.674, 8.109, 18.012], [6.161, 9.29, 15.41], [6.963, 6.134, 8.223], [6.933, 4.547, 8.513], [0.471, 10.021, 11.047], [4.485, 0.013, 5.245], [3.605, 5.131, 12.945], [4.47, 0.942, 7.759], [1.3, 2.577, 12.497], [0.477, 1.61, 7.902], [4.698, 9.013, 7.308], [1.615, 8.083, 7.094], [1.733, 5.22, 11.194], [10.315, 5.869, 9.36], [4.222, 6.594, 6.588], [10.046, 3.836, 10.995], [7.571, 3.626, 10.915], [10.227, 4.294, 7.245], [6.672, 10.283, 8.622], [4.947, 9.496, 11.44], [3.613, 1.529, 12.716], [5.058, 1.201, 6.242], [3.431, 1.684, 15.579], [3.952, 9.093, 5.844], [10.078, 10.381, 9.744], [4.401, 7.62, 5.308], [2.312, 8.982, 5.885], [0.42, 6.954, 7.022], [1.745, 0.522, 11.004], [8.428, 6.353, 7.52], [4.309, 3.382, 9.694], [5.656, 6.439, 7.331], [1.173, 8.564, 11.176], [4.059, 3.789, 8.183], [2.432, 1.842, 11.623], [3.185, 2.501, 10.394], [7.114, 3.223, 9.411], [4.502, 2.638, 5.791], [7.608, 0.792, 7.723], [0.862, 3.185, 7.72], [8.03, 2.126, 8.594], [7.163, 7.596, 11.088], [3.544, 9.336, 12.401], [0.605, 4.721, 10.194], [9.959, 5.845, 7.761], [2.048, 3.235, 6.619], [8.14, 8.841, 11.172], [10.395, 0.1, 8.156], [6.974, 6.953, 9.612], [1.39, 3.783, 9.146], [3.802, 5.15, 5.987], [4.441, 9.733, 9.9], [4.884, 10.204, 14.996], [8.996, 0.065, 7.294], [2.14, 7.255, 13.321], [3.31, 5.544, 11.406], [0.916, 9.347, 7.895], [8.806, 3.452, 11.921], [5.682, 2.546, 9.708], [5.69, 8.068, 11.598], [6.688, 1.162, 6.407], [2.974, 7.376, 15.715], [2.917, 7.122, 7.503], [7.64, 6.47, 12.179], [3.925, 10.431, 20.978], [4.055, 2.535, 20.548], [7.95, 5.688, 19.107], [6.751, 0.337, 24.755], [9.756, 4.707, 15.62], [5.547, 5.128, 17.775], [8.681, 6.113, 23.115], [1.443, 3.626, 20.095], [6.565, 5.209, 14.3], [9.945, 4.073, 22.374], [6.244, 0.018, 19.125], [8.048, 10.302, 18.427], [9.391, 7.166, 18.865], [10.21, 5.985, 17.221], [4.632, 3.376, 18.82], [5.97, 6.064, 19.909], [0.102, 2.435, 21.245], [5.278, 5.913, 23.624], [9.124, 7.509, 20.907], [5.624, 2.273, 21.833], [4.309, 5.152, 15.56], [3.591, 9.504, 23.583], [4.934, 9.274, 19.861], [10.358, 6.004, 21.84], [7.617, 7.691, 22.409], [9.188, 2.891, 19.917], [9.378, 0.544, 15.071], [5.753, 7.9, 16.079], [6.663, 4.914, 24.599], [2.941, 9.211, 18.741], [0.383, 7.614, 22.879], [5.511, 9.956, 23.564], [2.42, 7.416, 19.539], [6.462, 8.067, 20.612], [7.425, 2.78, 22.665], [6.334, 5.974, 21.882], [10.397, 2.803, 15.097], [3.555, 7.706, 21.188], [2.003, 2.576, 22.5], [1.027, 8.568, 20.383], [2.755, 0.648, 22.327], [6.076, 7.984, 23.735], [8.822, 4.423, 13.263], [4.436, 6.673, 16.942], [4.039, 5.079, 19.966], [6.396, 0.369, 21.947], [4.637, 4.2, 22.601], [9.434, 9.976, 19.837], [3.524, 6.645, 24.127], [2.936, 4.108, 21.575], [2.762, 3.47, 17.588], [0.986, 10.077, 18.878], [8.559, 9.37, 23.026], [9.903, 0.905, 22.47], [4.093, 1.4, 17.895], [8.916, 2.5, 24.704], [0.473, 6.018, 19.754], [1.852, 5.739, 22.092], [4.471, 1.391, 23.151], [1.131, 4.565, 18.384], [4.728, 7.406, 18.841], [8.193, 1.029, 23.585], [6.103, 2.728, 17.462], [10.223, 9.43, 21.779], [8.317, 4.156, 23.8], [6.755, 10.414, 16.5], [1.205, 0.816, 20.46], [9.971, 10.297, 17.337], [2.474, 7.772, 22.882], [1.47, 9.703, 22.631], [7.95, 3.582, 18.53], [0.091, 1.415, 13.588], [10.208, 3.505, 17.436], [0.44, 8.211, 15.294], [5.421, 1.374, 16.314], [6.078, 4.244, 15.756], [8.265, 8.385, 17.697], [2.469, 6.122, 17.894], [1.652, 0.215, 14.206], [9.957, 1.557, 16.614], [8.848, 6.429, 14.735], [8.834, 1.957, 12.525], [1.252, 5.425, 15.271], [8.423, 1.696, 17.652], [7.844, 10.364, 12.515], [7.907, 4.293, 16.437], [3.361, 0.384, 14.018], [6.388, 3.614, 19.918], [7.35, 9.146, 14.313], [2.835, 5.91, 14.399], [9.108, 8.956, 15.678], [1.383, 1.206, 17.38], [1.201, 7.169, 16.421], [5.86, 0.154, 12.013], [5.884, 2.545, 15.028]]}, "structure_after_r2SCAN": {"cell_angstrom": [10.5, 10.5, 30.0], "elements": "Si O O Si Si Si Si O O Si Si O Si O O O O O O Si O O Si O O O O Si O Si O Si O O O O O O Si O O O Si O Si O Si Si O Si O Si Si O O Si O O O O O O O Si O Si O O O O O O O O O O Hf O O O O O O Hf Hf O Hf Hf Hf Hf O Hf O O Hf Hf Hf O O O O O O Hf Hf O O O O O O O Hf O O Hf O O O O O Hf O Hf O O O O O O O Hf O Hf O Hf Hf O O O Hf O Hf Hf O O Ti Ti O O O Ti O O O O Yb O Ti O O Ti Yb O Ti O O", "tags": "11100111110010101000110110011010100010101011100001110010100110110111010111121121121111111211121121112122112111212211122121112212122112112111221111111111111111111111111", "positions_angstrom": [[2.903, 1.967, 17.083], [4.437, 4.859, 10.46], [3.414, 7.184, 11.06], [3.596, 3.694, 6.636], [5.059, 10.08, 8.455], [7.974, 5.836, 13.626], [2.549, 8.147, 12.03], [10.177, 10.336, 12.416], [0.776, 8.151, 18.059], [6.248, 9.344, 15.449], [6.963, 6.134, 8.223], [6.933, 4.547, 8.513], [0.531, 10.076, 11.062], [4.485, 0.013, 5.245], [3.669, 5.179, 12.938], [4.47, 0.942, 7.759], [1.351, 2.624, 12.548], [0.477, 1.61, 7.902], [4.698, 9.013, 7.308], [1.615, 8.083, 7.094], [1.797, 5.274, 11.155], [10.321, 5.867, 9.357], [4.222, 6.594, 6.588], [10.104, 3.898, 11.065], [7.632, 3.615, 10.905], [10.227, 4.294, 7.245], [6.672, 10.283, 8.622], [5.01, 9.539, 11.445], [3.691, 1.597, 12.717], [5.058, 1.201, 6.242], [3.54, 1.75, 15.6], [3.952, 9.093, 5.844], [10.125, 10.409, 9.759], [4.401, 7.62, 5.308], [2.312, 8.982, 5.885], [0.42, 6.954, 7.022], [1.795, 0.591, 11.018], [8.428, 6.353, 7.52], [4.334, 3.432, 9.702], [5.656, 6.439, 7.331], [1.241, 8.626, 11.213], [4.059, 3.789, 8.183], [2.478, 1.906, 11.656], [3.199, 2.59, 10.424], [7.128, 3.229, 9.415], [4.502, 2.638, 5.791], [7.608, 0.792, 7.723], [0.862, 3.185, 7.72], [8.03, 2.126, 8.594], [7.216, 7.605, 11.094], [3.621, 9.394, 12.416], [0.642, 4.744, 10.202], [9.959, 5.845, 7.761], [2.048, 3.235, 6.619], [8.21, 8.841, 11.202], [10.395, 0.1, 8.156], [7.007, 6.953, 9.621], [1.39, 3.783, 9.146], [3.802, 5.15, 5.987], [4.466, 9.761, 9.915], [4.987, 10.271, 15.024], [8.996, 0.065, 7.294], [2.23, 7.324, 13.361], [3.365, 5.602, 11.402], [0.916, 9.347, 7.895], [8.843, 3.483, 11.947], [5.692, 2.569, 9.728], [5.75, 8.108, 11.595], [6.688, 1.162, 6.407], [3.062, 7.429, 15.754], [2.917, 7.122, 7.503], [7.679, 6.489, 12.203], [4.054, 10.468, 21.001], [4.176, 2.58, 20.575], [8.047, 5.742, 19.125], [6.871, 0.392, 24.761], [9.855, 4.757, 15.652], [5.643, 5.171, 17.77], [8.801, 6.169, 23.12], [1.574, 3.686, 20.126], [6.645, 5.34, 14.408], [10.065, 4.128, 22.379], [6.357, 0.021, 19.129], [8.172, 10.347, 18.471], [9.504, 7.195, 18.891], [10.31, 6.023, 17.259], [4.745, 3.423, 18.861], [6.086, 6.108, 19.938], [0.233, 2.496, 21.276], [5.399, 5.969, 23.63], [9.235, 7.55, 20.923], [5.743, 2.336, 21.861], [4.37, 5.212, 15.59], [3.712, 9.56, 23.588], [5.039, 9.297, 19.879], [10.473, 6.062, 21.868], [7.738, 7.747, 22.414], [9.331, 2.988, 19.943], [9.486, 0.57, 15.108], [5.811, 7.975, 16.144], [6.784, 4.97, 24.604], [3.038, 9.243, 18.781], [0.504, 7.67, 22.884], [5.631, 10.011, 23.57], [2.514, 7.459, 19.576], [6.569, 8.106, 20.627], [7.545, 2.835, 22.671], [6.457, 6.029, 21.895], [10.444, 2.858, 15.11], [3.666, 7.757, 21.198], [2.123, 2.632, 22.505], [1.131, 8.62, 20.407], [2.876, 0.704, 22.333], [6.197, 8.039, 23.74], [8.818, 4.442, 13.293], [4.507, 6.716, 16.978], [4.16, 5.116, 19.985], [6.517, 0.424, 21.953], [4.757, 4.256, 22.607], [9.551, 10.043, 19.876], [3.645, 6.7, 24.132], [3.055, 4.165, 21.598], [2.868, 3.516, 17.638], [1.092, 10.12, 18.913], [8.68, 9.426, 23.032], [10.024, 0.96, 22.476], [4.213, 1.451, 17.916], [9.036, 2.556, 24.71], [0.577, 6.064, 19.78], [1.972, 5.795, 22.098], [4.592, 1.446, 23.157], [1.241, 4.607, 18.421], [4.831, 7.435, 18.868], [8.314, 1.084, 23.591], [6.223, 2.783, 17.522], [10.345, 9.484, 21.808], [8.438, 4.211, 23.805], [6.883, 10.467, 16.522], [1.322, 0.874, 20.465], [10.076, 10.339, 17.376], [2.595, 7.827, 22.888], [1.59, 9.759, 22.636], [8.063, 3.641, 18.575], [0.153, 1.458, 13.629], [10.351, 3.544, 17.449], [0.54, 8.28, 15.334], [5.542, 1.428, 16.355], [6.186, 4.322, 15.848], [8.4, 8.436, 17.747], [2.57, 6.166, 17.931], [1.738, 0.295, 14.21], [10.073, 1.607, 16.658], [8.972, 6.472, 14.746], [8.897, 1.993, 12.566], [1.329, 5.463, 15.298], [8.544, 1.747, 17.716], [7.924, 10.383, 12.524], [8.025, 4.359, 16.5], [3.462, 0.463, 14.046], [6.501, 3.69, 19.942], [7.43, 9.181, 14.343], [2.928, 5.949, 14.427], [9.193, 8.994, 15.715], [1.503, 1.242, 17.397], [1.293, 7.218, 16.456], [5.944, 0.187, 12.011], [6.009, 2.624, 15.084]]}, "run_times": ["melt and quench of 2 cells with the learned potential PET-MAD, 64 runs (167 atoms): 2,597 to 5,814 s each on 4 vCPUs (AMD EPYC, Intel Xeon).", "r²SCAN relaxation in VASP, 128 runs (167 atoms): 1,083 to 16,173 s each on 16 vCPUs (AMD EPYC, Intel Xeon).", "HSE06 single point in VASP, 4 runs (167 atoms): 1,856 to 2,210 s each on 16 vCPUs (AMD EPYC, Intel Xeon)."]}